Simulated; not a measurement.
{"formula": "GaNb4S8", "space_group": "F-43m", "property": "each d shell's own U and V, and the gap and moments with them", "method": {"name": "linear response for U and V, starting from the crystal as relaxed in r²SCAN", "program": "dft", "settings": {"element": "Nb"}, "run_in": "PBEsol+U+V", "as_run": ["The DFT code calculated U and V by linear response in PBEsol, without spin and with no atom moved, and repeated that until they were self-consistent."], "by_quantity": ["band gap: PBEsol with its own U and V"], "in_general": "U, the repulsion within a d shell, and V, that with the ligands' p shells, come from their occupations' response to shifted levels, self-consistently in PBEsol, on the ground state's structure and magnetic order. A U belongs to its functional and orbitals, here the 2+ ions'. Gaps missed measured ones by 0.7 eV on average. A 3d oxide's valence top can be falsely O p, as in LiCoO₂. The DFT code calculates the states, their responses and each U and V. Our own scripts take means, gaps and orbitals' shares from its outputs, and the middle of any V that it gives only as a range.", "caveats": ["U and V are calculated, but the orbitals on which they act were chosen here partly for giving gaps nearer to some measured ones, perhaps including this crystal's."]}, "notes": ["The DFT code calculated U and V by linear response in PBEsol, without spin and with no atom moved, and repeated that until they were self-consistent."], "values": {"mean_U_by_linear_response_in_eV": 4.05, "mean_V_to_the_ligands_by_linear_response_in_eV": 0.65, "band_gap_by_PBEsol+U+V_in_eV": 0, "largest_moment_of_an_atom_by_PBEsol+U+V_in_μB": 0, "d_share_of_the_valence-band_top_by_PBEsol+U+V_in_%": null}, "structure": {"cell": {"a": 10.033}, "sites": [["Ga", "4a", 0, 0, 0], ["Nb", "16e", 0.3949, 0.3949, 0.3949], ["S", "16e", 0.1324, 0.1324, 0.1324], ["S", "16e", 0.6318, 0.6318, 0.6318]], "relaxed_in": "r²SCAN", "starting_structure": "a measured one from the Crystallography Open Database"}, "notes_on_the_results": {"notes": ["U: Nb 4.05 eV. V: Nb–S 0.70 eV at 2.41 Å and 0.60 eV at 2.66 Å.", "Raising the d levels of one Nb atom drives electrons out of its shell at 1.25 per eV with the potential held, and at 0.226 once the other electrons have responded. U is roughly the difference of those two rates' reciprocals.", "Occupations of the natural d orbitals, out of 1: Nb, 3.65 electrons, 0.41 × 2, 0.36, 0.32 × 2 of each spin.", "Band gap: U and V, the same U alone and plain PBEsol all give none.", "Within 0.3 eV of the Fermi level the states are 82% Nb d and 10% S p. Here d is counted on the 2+ ions' orbitals.", "The run has no spin, as the ground state has no moments, so its U can't open a Mott gap."]}, "run_times": {"this_calculation": ["PBEsol+U+V self-consistent Hubbard parameters by DFPT with ground states and bands (13 atoms, 4×4×4 k-mesh, 4-point q-mesh): 3.8 min on 16 vCPUs (Intel Xeon)."]}}